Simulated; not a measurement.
{"formula": "PrRu4Sb12", "space_group": "Im-3", "property": "electric field gradients and quadrupole couplings", "method": {"name": "r²SCAN", "program": "our DFT code", "known_error": "In our tests on 74 crystals, 83 quadrupole couplings of various elements lay typically 10% from the measured ones, and within 25% four times in five, though small ones can be far off."}, "notes": ["The gradients are for atoms at rest. Vzz is the tensor's principal value of largest size. A coupling is the size of eQVzz/h, for the isotope's tabulated quadrupole moment Q (Stone, IAEA, INDC(NDS)-0833, 2021).", "Spin–orbit coupling is left out, which can move the gradients at and beside Sb. In our tests it moved some heavy elements' by next to nothing, and Bi's in Bi₂Se₃ by over half.", "In our tests on five metals of lanthanides with 4f in the core, each relaxed in both codes, our DFT code's and VASP's gradients at atoms other than the lanthanide and Pt differed by up to a quarter, and small ones and their asymmetries by more.", "Any hyperfine field from the 4f moments of Pr is left out.", "The remaining notes are on the crystal's structure and ground state.", "Pr is calculated as trivalent, with its 4f electrons held in the core, so their moment and levels are left out. Its PAW file is pslibrary's, regenerated with an added f projector that was set by agreement with VASP.", "The ground state's values with spin–orbit coupling are our DFT code's without it, plus the changes that VASP finds in r²SCAN, since our DFT code can't add it with our PAW files that hold 4f electrons in the core."], "caution": "Some of these results are doubtful; see the notes after them.", "structure": {"cell": {"a": 9.334}, "sites": [["Pr", "2a", 0, 0, 0], ["Ru", "8c", 0.25, 0.25, 0.25], ["Sb", "24g", 0, 0.1579, 0.341]], "relaxed_in": "r²SCAN", "starting_structure": "a calculated one from the Open Quantum Materials Database"}, "values": {"sites": {"Pr": {"Vzz_1e21_V_per_m2": 0.0}, "Ru": {"Vzz_1e21_V_per_m2": 5.73, "asymmetry": 0.0, "isotope": "101Ru", "quadrupole_coupling_size_MHz": 63.8, "highest_NQR_line_MHz": 19.1}, "Sb": {"Vzz_1e21_V_per_m2": -19.1, "asymmetry": 0.42, "Vzz_axis": "along ⟨100⟩", "isotope": "121Sb", "quadrupole_coupling_size_MHz": 250, "highest_NQR_line_MHz": 72.6}}}, "ground_state": {"method": "r²SCAN", "program": "our DFT code", "energy_above_hull_meV_per_atom": 0, "magnetic_order_without_4f_moments": "none"}, "notes_on_the_results": {"notes": ["By Löwdin's projections, Sb's p orbital along the axis of Vzz holds 1.18 electrons, and the two across it 1.04 each on average. These counts move charge from anions to cations, so they compare only between sites with like neighbours, and to about 0.03 electron. In our tests an imbalance of under 0.2 electron followed the gradient poorly.", "At Ru, a coarser mesh of k-points may change the gradient by up to a quarter, or by 0.04 × 10²¹ V/m² where it is small."]}, "run_times": {"this_property": ["Our DFT code, r²SCAN single point with electric field gradients (17 atoms, 8×8×8 k-mesh): 18 s on 16 vCPUs (AMD EPYC).", "Our DFT code, r²SCAN single point with electric field gradients (17 atoms, 6×6×6 k-mesh): 25 s on 4 vCPUs (AMD EPYC).", "Our DFT code, r²SCAN single point (17 atoms, 6×6×6 k-mesh): 42 s on 4 vCPUs (AMD EPYC).", "Together these used 9.3 vCPU-minutes."]}}